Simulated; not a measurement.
{"formula": "Cs2Mg2SbAs", "space_group": "P4mm", "property": "band gap", "method": {"name": "HSE06, without phonons or spin–orbit coupling, but for the values that name the coupling", "program": "dft", "known_error": "In our tests on 150 semiconductors to which it gave 1 to 4 eV, HSE06 missed the measured gap by 0.3 eV on average, and was up to about 1 eV too narrow in ionic ones."}, "notes": ["The change that spin–orbit coupling makes to the gap is from HSE06 made self-consistent with it.", "In our tests on 16 gaps under 4 eV, HSE06 with the coupling was 0.2 eV narrower than measured on average, and it can be 1 eV narrower in an ionic crystal."], "values": {"band_gap_eV": 1.53, "gap_type": "indirect", "valence_top_at": "Z", "conduction_bottom_at": "Γ", "least_direct_gap_eV": 1.61, "least_direct_gap_at": "Γ", "band_gap_with_spin_orbit_eV": 1.35, "least_direct_gap_with_spin_orbit_eV": 1.44}, "structure": {"cell": {"a": 4.759, "c": 8.705}, "sites": [["Cs", "1a", 0, 0, 0], ["Cs", "1b", 0.5, 0.5, 0.2771], ["Mg", "2c", 0.5, 0, 0.6542], ["Sb", "1a", 0, 0, 0.4672], ["As", "1b", 0.5, 0.5, 0.8163]], "relaxed_in": "r²SCAN+rVV10", "starting_structure": "a calculated one from the Open Quantum Materials Database"}, "ground_state": {"method": "r²SCAN+rVV10", "program": "dft", "energy_above_hull_meV_per_atom": 15, "band_gap_eV": 1.25, "band_gap_with_spin_orbit_eV": 1.09, "magnetic_order": "none"}, "run_times": {"this_property": ["HSE06 single point (6 atoms, 72 k-points): 9 s on 16 vCPUs (Intel Xeon).", "HSE06 single point with band energies (6 atoms, 18 k-points, bands at 1 k-point): 8 s on 16 vCPUs (Intel Xeon).", "HSE06+SOC single point with band energies (6 atoms, 18 k-points, bands at 1 k-point): 48 s on 16 vCPUs (Intel Xeon).", "Together these used 17 vCPU-minutes."]}}